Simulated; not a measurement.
{"property": "cleavage", "host": "TaN", "host_structure": "ε-phase", "plane": "(1 0 -1 1)", "series": ["The cleavage of ε-phase TaN", "The cleavage of ε-phase crystals on (1 0 -1 1)"], "definition": "The work of separation is the energy to part the crystal at a cut, per unit area, and so is the sum of the two new faces' energies. The rigid one moves the two sides apart with no atom relaxed, and the traction is its slope with the opening. The cut is the one with the lowest relaxed work that was found in the plane's own cell, and the lowest work also counts any wider cell that was searched. Griffith's toughness is the stress intensity at which a sharp mode-I crack on this plane releases the lowest work, by anisotropic elasticity in plane strain. It is given as a range over the directions of the crack's front. It leaves out lattice trapping and plastic flow, so a ductile metal's real toughness is far higher. The z axis is the plane's normal, so a slab's upper face is (1 0 -1 1).", "method": "r²SCAN in VASP 6.6.1 (a patched build), on 42 atoms that are 17.1 Å thick, in a cell of 5.20 × 5.96 Å at 64°, with about 12.5 Å of vacuum once they're apart. The learned potential PET-MAD ranked 21 cuts of the plane's own cell, and searched the lowest for other forms, in 184 relaxations from shakes and bursts of heat. No wider cell was searched. r²SCAN then relaxed the starts that are listed, and every value and structure here is DFT's. No atom was added or removed, and a reconstruction of a longer period would be missed. Forms in which N or O pairs as in a molecule were left out, where there was any other. Proposed forms in which a layer peels off were left out, since in a metastable crystal they begin another phase. So were clean faces on which the search's heat or hard shakes had put an atom on another element's site, or sunk one metal below another, which takes diffusion. The slab's middle, with 10 of its atoms, was held as in the crystal. The rest was relaxed on 25 k-points, and the energy is on 60 k-points, with Methfessel–Paxton smearing of 0.2 eV and, where its faces differ, a dipole correction. A relaxation had that only if the slab has a gap and its two vacuum levels differ by over 1 eV. The closed cell has the same points in the plane, and its cut was opened by lengthening its third vector, with fewer points along that as it opens, which can move the curve's tail by up to 3% of the work. All values are from plane waves to 600 eV and the PAW datasets Ta_sv_GW and N_GW_new. Stresses were corrected for the basis's Pulay stress. Moments, parallel on each face, were tried on any d elements among the atoms that lose bonds, and then also on any C or N that loses about three or more. A magnetic state is given if it's over 4 meV lower, so where moments are just setting in, a traction can be too high by a few per cent of the peak. PBEsol, RPBE and r²SCAN+rVV10 repeated the key energies, and the traction at r²SCAN's peak, as single points on its structures, strained to their own lattices, but for r²SCAN+rVV10, which is on r²SCAN's. The other functionals had the starting moments of r²SCAN's magnetic states, and tried no others. Bader's charges are from critic2. Neighbours are listed out to 2.49 Å, or to 1.22 times the nearest one's distance if that is more, and gaps are those on the k-mesh. There is no spin–orbit coupling, zero-point motion or temperature.", "known_errors": "The main method missed its check against published measurements, most of them taken from abstracts or at second hand: Griffith's toughness was off by 64% (1.3 MPa√m) at the median of 12 measured planes of metallic crystals, and too low in 9, as plastic flow adds to the real one, and the order was right in 60% of the pairs whose measurements differ by over 30%. The plane of lowest toughness was one that is seen to cleave most readily in 36 of 47 crystals. In a sample of planes, a finer k-mesh or a thicker slab moved the work by under 1%, but by 3% where a face reconstructs deeply. Single points in a second code, our DFT code, on the same structures gave most works within 2%, and all within about 4%. With dispersion a slab still attracts its images: twice the vacuum raised such functionals' works by up to 0.013 J/m², which is 3% of a layered crystal's. A harder search of the wider cells was then added wherever a wider form competes, except in metallic elements, but such a plane may have a still lower one. The traction is that of the cut of the lowest rigid work, and on the learned potential another cut's peak is over 10% lower in 4% of planes.", "doubts": ["Some of these results are doubtful; see the notes after them."], "rigid_work_of_separation_J_per_m2": {"r2SCAN": 5.86, "PBEsol": 5.99, "RPBE": 4.82, "r2SCAN+rVV10": 6.55}, "relaxed_work_of_separation_J_per_m2": {"r2SCAN": 5.15, "PBEsol": 5.35, "RPBE": 4.15, "r2SCAN+rVV10": 5.83}, "agreement_on_the_lowest_work": "The methods span 1.68 J/m², or 33% of their mean size.", "peak_traction_GPa": {"r2SCAN": 49.3, "PBEsol": 50.2, "RPBE": 42.9, "r2SCAN+rVV10": 51.2}, "agreement_on_the_traction": "The methods span 8.3 GPa, or 17% of their mean size.", "opening_at_the_peak_r2SCAN_ang": 0.45, "Griffith_toughness_r2SCAN_MPa_sqrt_m": [1.67, 1.71], "stiffness_along_the_normal_r2SCAN_GPa": 636, "cut": {"bonds_broken_in_the_cell": "6 Ta–N of 2.16 Å", "outermost_atoms": "1 N on both faces", "gap_between_its_atomic_planes_ang": 0.53, "bonds_broken_per_nm2": 21.5, "rigid_work_per_broken_bond_r2SCAN_eV": 1.7}, "perfect_crystal_r2SCAN": {"space_group": "P-62m (189)", "conventional_cell_to_which_the_indices_refer": {"a_ang": 5.201, "c_ang": 2.909, "gamma": 120.0}, "atoms": [{"element": "N", "neighbours_ang": "1 Ta at 2.041, 4 Ta at 2.164", "bader_charge_e": -1.69}, {"element": "Ta", "neighbours_ang": "6 N at 2.164", "bader_charge_e": 1.89}, {"element": "Ta", "neighbours_ang": "3 N at 2.041", "bader_charge_e": 1.28}]}, "rigid_opening_r2SCAN": {"columns": ["opening_ang", "energy_J_per_m2", "traction_GPa", "largest_moment_muB"], "rows": ["0 | 0.0 | 0.12 | –", "0.15 | 0.257 | 30.9 | –", "0.3 | 0.844 | 45.3 | –", "0.45 | 1.564 | 49.3 | –", "0.6 | 2.293 | 47.3 | –", "0.8 | 3.172 | 40.2 | –", "1.05 | 4.041 | 29.3 | –", "1.4 | 4.825 | 16.2 | 0.14", "1.9 | 5.365 | 7.15 | 0.17", "2.6 | 5.677 | 2.67 | 0.12", "3.6 | 5.822 | 0.69 | 0.11", "apart | 5.861 | – | 0.12"]}, "starts_on_the_coarser_mesh_r2SCAN": [{"start": "the rigid cut", "cut": {"bonds_broken_in_the_cell": "2 Ta–N of 2.04 Å, 8 Ta–N of 2.16 Å", "outermost_atoms": "1 N on both faces", "shape": "the sides interlock by 1.48 Å"}, "work_J_per_m2": 7.0, "ended": "with atoms on other sites"}, {"start": "the rigid cut", "work_J_per_m2": 5.15, "ended": "as the one given"}, {"start": "another start's end, with its atoms renumbered", "work_J_per_m2": 7.0}, {"start": "the rigid cut", "cut": {"bonds_broken_in_the_cell": "1 Ta–N of 2.04 Å, 8 Ta–N of 2.16 Å", "outermost_atoms": "1 N on both faces", "shape": "the sides interlock by 0.96 Å"}, "work_J_per_m2": 6.2}, {"start": "the potential's lowest", "work_J_per_m2": 5.37}, {"start": "the potential's lowest", "cut": {"bonds_broken_in_the_cell": "1 Ta–N of 2.04 Å, 8 Ta–N of 2.16 Å", "outermost_atoms": "1 N on both faces", "shape": "the sides interlock by 0.96 Å"}, "work_J_per_m2": 6.37}, {"start": "a shake of the best", "work_J_per_m2": 5.15}], "relaxed_slab_r2SCAN": {"work_function_eV": 4.02, "outermost_atoms_of_either_face": [{"element": "N", "depth_ang": 0.0, "moved_outwards_ang": -0.11, "moved_sideways_ang": 0.1, "neighbours_ang": "1 Ta at 1.970, 1 Ta at 1.989, 1 Ta at 2.080", "bader_charge_e": -1.54}, {"element": "Ta", "depth_ang": 0.55, "moved_outwards_ang": -0.11, "moved_sideways_ang": 0.1, "neighbours_ang": "1 N at 1.970, 1 N at 2.055, 2 N at 2.186", "bader_charge_e": 1.6}, {"element": "N", "depth_ang": 0.83, "moved_outwards_ang": 0.02, "moved_sideways_ang": 0.06, "neighbours_ang": "1 Ta at 2.012, 1 Ta at 2.137, 1 Ta at 2.172, 1 Ta at 2.189", "bader_charge_e": -1.65}, {"element": "Ta", "depth_ang": 0.88, "moved_outwards_ang": -0.04, "moved_sideways_ang": 0.1, "neighbours_ang": "1 N at 1.989, 1 N at 2.012, 1 N at 2.062", "bader_charge_e": 1.5}, {"element": "Ta", "depth_ang": 1.21, "moved_outwards_ang": 0.05, "moved_sideways_ang": 0.08, "neighbours_ang": "1 N at 2.080, 1 N at 2.137, 1 N at 2.183, 2 N at 2.249", "bader_charge_e": 1.67}], "structure": {"cell_ang": [[5.201, 0.0, 0.0], [2.6, 5.362, 0.0], [0.0, 0.0, 29.1]], "atoms_ang": ["N -1.609 2.201 6.361", "Ta -2.556 0.565 6.915", "Ta 0.006 -1.676 7.245", "N -2.000 -1.534 7.193", "Ta 0.036 1.801 7.569", "N 1.009 -0.134 8.178", "N -1.576 0.730 8.714", "Ta -2.594 -1.110 9.239", "Ta -0.009 -3.156 9.661", "N -2.044 -3.162 9.651", "Ta 0.005 0.160 10.047", "N 1.020 -1.671 10.617", "N -1.576 -0.854 11.143", "Ta -2.597 -2.684 11.682", "Ta 0.000 -4.740 12.105", "N -2.038 -4.736 12.098", "Ta 0.000 -1.424 12.504", "N 1.020 -3.250 13.055", "N -1.580 -2.436 13.581", "Ta -2.600 -4.263 14.133", "Ta 0.000 -6.314 14.540", "N -2.041 -6.314 14.540", "Ta 0.000 -3.002 14.948", "N 1.020 -4.829 15.499", "N -1.580 -4.015 16.025", "Ta -2.600 -5.842 16.577", "Ta 0.000 -7.887 16.976", "N -2.038 -7.891 16.982", "Ta 0.003 -4.581 17.398", "N 1.024 -6.411 17.937", "N -1.580 -5.594 18.464", "Ta -2.595 -7.425 19.033", "Ta -0.009 -9.471 19.420", "N -2.044 -9.465 19.429", "Ta 0.006 -6.156 19.842", "N 1.024 -7.995 20.367", "N -1.591 -7.131 20.903", "Ta -2.565 -9.066 21.512", "Ta 0.006 -10.951 21.835", "N -2.000 -11.093 21.888", "Ta 0.044 -7.830 22.166", "N 0.991 -9.466 22.719"]}}, "notes_on_the_results": {"doubts": ["From either of two starts, a single point for PBEsol's value kept under half the moments of the state that it repeats, so it may be another magnetic state's.", "From either of two starts, a single point for RPBE's value kept under half the moments of the state that it repeats, so it may be another magnetic state's.", "r²SCAN gave the host's atoms at the faces moments of up to 0.12 μB, though the crystal isn't a magnet. It tends to overstate metals' magnetism."]}, "run_times": ["r²SCAN relaxation of the crystal, in VASP (6 atoms): 400 s on 32 vCPUs (Intel Xeon).", "a search of cuts and their faces on the learned potential PET-MAD (42 atoms): 720 s on 16 vCPUs (AMD EPYC).", "r²SCAN relaxation of a slab, in VASP, 14 runs (42 atoms): 1,580 to 8,376 s each on 32 vCPUs (AMD EPYC, Intel Xeon).", "r²SCAN trial of moments, in VASP (42 atoms): 1,850 s on 32 vCPUs (AMD EPYC).", "r²SCAN relaxation of a slab, from a shake, in VASP (42 atoms): 2,534 s on 32 vCPUs (AMD EPYC).", "r²SCAN single point of a slab, in VASP, 5 runs (42 atoms): 609 to 5,089 s each on 32 vCPUs (AMD EPYC, Intel Xeon).", "r²SCAN single point of the closed cell, in VASP (42 atoms): 1,586 s on 32 vCPUs (AMD EPYC).", "r²SCAN single point of a partly opened cut, in VASP, 10 runs (42 atoms): 908 to 6,845 s each on 32 vCPUs (AMD EPYC, Intel Xeon).", "PBEsol relaxation of the crystal, in VASP (6 atoms): 101 s on 32 vCPUs (AMD EPYC).", "PBEsol single point of the closed cell, in VASP (42 atoms): 795 s on 32 vCPUs (AMD EPYC).", "PBEsol single point of a slab, in VASP, 3 runs (42 atoms): 1,398 to 2,860 s each on 32 vCPUs (AMD EPYC).", "PBEsol single point of a partly opened cut, in VASP (42 atoms): 814 s on 32 vCPUs (AMD EPYC).", "RPBE relaxation of the crystal, in VASP (6 atoms): 130 s on 32 vCPUs (AMD EPYC).", "RPBE single point of the closed cell, in VASP (42 atoms): 941 s on 32 vCPUs (AMD EPYC).", "RPBE single point of a slab, in VASP, 3 runs (42 atoms): 1,549 to 3,688 s each on 32 vCPUs (AMD EPYC).", "RPBE single point of a partly opened cut, in VASP (42 atoms): 1,171 s on 32 vCPUs (AMD EPYC).", "r²SCAN+rVV10 single point of the closed cell, in VASP (42 atoms): 1,233 s on 32 vCPUs (AMD EPYC).", "r²SCAN+rVV10 single point of a slab, in VASP, 2 runs (42 atoms): 2,108 to 3,191 s each on 32 vCPUs (AMD EPYC, Intel Xeon).", "r²SCAN+rVV10 single point of a partly opened cut, in VASP (42 atoms): 1,124 s on 32 vCPUs (AMD EPYC).", "r²SCAN phonons and stiffness of the unstrained crystal, in VASP (36 atoms): 3,948 s on 32 vCPUs (Intel Xeon)."]}